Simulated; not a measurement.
{"material": "R-3m Bi₄Se₃(0001) on Fm-3m Ni(111)", "family": "joints between two conductors", "design": {"substrate": "Ni", "film": "Bi4Se3", "fit": 1}, "method": "One abrupt interface between two stoichiometric slabs in vacuum, at 0 K, with the film strained to the substrate. Indices are on the axes of each space group's standard setting. Each crystal was relaxed beforehand in r²SCAN+rVV10 in VASP. The learned potential PET-MAD ranked its faces and endings, and with D3 chose the arrangement, and but for magnetic metals and some other magnets set the film's thinning and inner displacements and each slab's far face, which DFT holds as they are. r²SCAN+rVV10 in our DFT code (PAW, 480 eV, dipole correction) relaxed up to 6 Å on each side of the interface, and the same atoms of each slab alone, for up to three pairs of endings. The values are those of the pair with the highest work of separation less the cost of its two cuts, which is the potential's less what the bare slabs gain in DFT.", "check_against_measurements": {"summary": "The works were compared with published values for 30 pairs. The 6 pairs of solid elements, whose values rest on estimated surface energies, were 0.27 J/m² off (root mean square), but the 24 of a metal on a carbide, nitride or boride, mostly measured as liquid drops and then raised by 28% (the median by which the solid metals' calculated surface energies exceed their liquids' measured surface tensions), were 1.3 J/m² too high on average, and their differences hardly beat predicting none (1.15 against 1.26 J/m²). The work functions of 41 faces, nearly all of elements, were 0.31 eV off, and 0.11 eV too low on average. Works between other compounds, and the distance, are unchecked. About a fifth of the library was added after this comparison: most of its magnets, ordered alloys and semimetals, every crystal of over 24 atoms, and those with Pr, Nd or a noble gas.", "properties": {"work of separation": {"bar": "missed, with an error in a change of 1.18 J/m², against a bar of 0.45 and 1.44 for predicting no change", "least_change_taken_as_resolved": "1.45 J/m²"}, "contact potential": {"bar": "missed, with an error in a change of 0.41 eV, against a bar of 0.30 and 0.82 for predicting no change", "least_change_taken_as_resolved": "0.45 eV"}}}, "warnings": ["Nothing tests how far the two crystals would react in time, or whether this interface could be grown. Other faces, endings or oxygen contents can give very different values."], "caution": "Some of these results are doubtful; see the notes after them.", "substrate": {"formula": "Ni", "space_group": "Fm-3m", "lattice_lengths_A": [3.469, 3.469, 3.469], "face": "(111)", "cells_in_the_ending": 1, "outer_planes_before_relaxing": "Ni, Ni at 2.0 Å", "bare_work_function_eV": 4.98}, "film": {"formula": "Bi4Se3", "space_group": "R-3m", "lattice_lengths_A": [4.275, 4.275, 40.73], "face": "(0001)", "cells_in_the_ending": 1, "outer_planes_before_relaxing": "Bi, Bi at 1.7 Å", "on_the_relaxed_bare_face": "each element's outermost atom lies at a depth of 0.0 Å for Bi and 4.4 Å for Se", "note": "The lattice lengths are the unstrained crystal's, and the bare levels the strained film's.", "bare_work_function_eV": 4.39}, "fit": "1 cell of Bi₄Se₃(0001) on 3 of Ni(111), with [11-20] along [1-21], in 15.6 Å² and 25 atoms; the film is strained by −0.6% and −0.6% in the plane and +1.3% along its normal", "values": {"work_of_separation_J_per_m2": 1.42, "shortest_distance_across_A": 2.73, "contact_potential_eV": -0.59}, "standard_errors": {"work_of_separation_J_per_m2": 0.06, "contact_potential_eV": 0.27, "shortest_distance_across_A": 0.17}, "definitions": {"work_of_separation_J_per_m2": "The energy to part the interface into two relaxed slabs, with the film still strained.", "shortest_distance_across_A": "The shortest distance between an atom of the substrate and one of the film.", "contact_potential_eV": "The film's work function less the substrate's, on the bare faces that join.", "standard_errors": "Rough allowances for tied endings, a field in a slab, charge in r²SCAN's bands or a semimetal's gap on the k-mesh. They aren't statistical, and leave out the method's own error."}, "search": ["the learned potential PET-MAD, with D3's dispersion, relaxed 32 placings of 2 pairs of endings, and has a work of separation of 1.71 J/m² for this one", "Bi₄Se₃ ends, before relaxing and in one cell of its face, in Bi, Bi at 1.7 Å", "in the search, ferromagnetic Ni kept its bulk's structure throughout"], "other_endings": ["in the same DFT with Bi₄Se₃ ending in Se, Bi at 1.5 Å, which ranks 0.12 J/m² behind: contact potential −0.05 eV and work of separation 1.31 J/m², with a bare work function of 4.93 eV for Bi₄Se₃ and Se–Ni nearest across (its joined cell's furthest atom, of Se, moved 0.07 Å)", "another pair of endings ties with the first, in this ranking or in the potential's alone, so its values could have come first"], "bonding": "shortest distance across 2.73 Å (Bi–Ni, the film's atom first); contacts within 1.17 times their covalent radii and 0.7 Å of both atoms' shortest: Bi–Ni 19.2 per nm² at 2.73 Å", "structure": {"cell_A": [[0.0, 4.249, 0.0], [-3.679, -2.124, 0.0], [0.0, 0.0, 38.4]], "symbols": "Ni Ni Ni Ni Ni Ni Ni Ni Ni Ni Ni Ni Ni Ni Ni Ni Ni Ni Se Bi Se Bi Se Bi Bi", "substrate_atoms": 18, "positions_from_the_learned_potential_A": [[-1.23, 0.71, 7.52], [-2.45, 1.42, 9.52], [-2.45, 0.0, 11.52], [-1.23, 0.71, 13.52], [-2.45, 1.42, 15.53], [-2.45, 0.0, 17.53], [-2.45, -1.42, 7.52], [-3.68, -0.71, 9.52], [0.0, 0.0, 11.52], [-2.45, 2.83, 13.52], [0.0, 1.42, 15.53], [0.0, 0.0, 17.53], [-0.0, 2.83, 7.52], [-1.23, 3.54, 9.52], [-1.23, 2.12, 11.52], [-3.68, 0.71, 13.52], [-1.23, 3.54, 15.53], [-1.23, 2.12, 17.53], [-0.02, 1.4, 30.88], [-2.47, 1.4, 29.41], [-1.24, 3.52, 27.5], [-0.02, 1.39, 25.66], [-2.47, 1.39, 24.12], [-1.23, 3.53, 21.61], [-0.01, 1.4, 19.8]], "relaxed_positions_A": [[-1.23, 0.71, 7.52], [-2.45, 1.42, 9.52], [-2.45, 0.0, 11.52], [-1.23, 0.71, 13.52], [-2.45, 1.41, 15.52], [-2.44, 0.0, 17.5], [-2.45, -1.42, 7.52], [-3.68, -0.71, 9.52], [0.0, 0.0, 11.52], [-2.45, 2.83, 13.52], [0.01, 1.41, 15.5], [0.01, -0.01, 17.5], [0.0, 2.83, 7.52], [-1.23, 3.54, 9.52], [-1.23, 2.12, 11.52], [-3.68, 0.71, 13.52], [-1.22, 3.54, 15.52], [-1.23, 2.12, 17.5], [-0.02, 1.38, 30.91], [-2.47, 1.38, 29.43], [-1.25, 3.5, 27.52], [-0.03, 1.37, 25.69], [-2.48, 1.38, 24.14], [-1.23, 3.54, 21.64], [-0.0, 1.42, 19.83]], "largest_force_eV_per_A": 0.02}, "notes_on_the_results": {"warnings": ["Bi₄Se₃ has few states at its Fermi level, which its faces, strain or doping can therefore move, and it's calculated without spin–orbit coupling."]}, "run_times": ["structure search with the learned potential PET-MAD and D3 (25 atoms): 71 s on 16 vCPUs (AMD EPYC).", "r²SCAN+rVV10 relaxation of a slab in our DFT code, 5 runs (7 to 25 atoms): 21 to 509 s each on 16 vCPUs (AMD EPYC, Intel Xeon).", "r²SCAN+rVV10 single point of a slab in our DFT code, 5 runs (7 to 25 atoms): 33 to 1,157 s each on 16 vCPUs (AMD EPYC, Intel Xeon)."]}